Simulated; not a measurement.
{"formula": "ZnIr2Se4", "space_group": "Fd-3m", "property": "Mössbauer parameters", "of": {"nucleus": "193Ir"}, "method": {"name": "r²SCAN", "program": "dft", "known_error": "These runs use's own PAW data, which differ from the ground state's."}, "notes": ["Spin–orbit coupling is left out, which can move the gradients at and beside Ir. In our tests it moved some heavy elements' by next to nothing, and Bi's in Bi₂Se₃ by over half."], "structure": {"origin_choice": 2, "cell": {"a": 10.5}, "sites": [["Zn", "8a", 0.125, 0.125, 0.125], ["Ir", "16d", 0.5, 0.5, 0.5], ["Se", "32e", 0.2632, 0.2632, 0.2632]], "relaxed_in": "r²SCAN", "starting_structure": "a calculated one from the Open Quantum Materials Database"}, "values": {"sites": {"Ir": {"isomer_shift_mm_per_s": -0.7, "quadrupole_splitting_mm_per_s": -1.94, "Vzz_1e21_V_per_m2": -12.6, "asymmetry": 0, "Vzz_axis": "along ⟨111⟩"}}}, "ground_state": {"method": "r²SCAN", "program": "dft", "energy_above_hull_meV_per_atom": 25, "magnetic_order": "none"}, "notes_on_the_results": {"notes": ["The parameters are for atoms at rest. Velocities are for the γ ray of 73 keV. The splitting has the sign of eQVzz, for the ground level's tabulated quadrupole moment Q of +751 mb (Stone, IAEA, INDC(NDS)-0833, 2021).", "By Löwdin's projections in the DFT code, Ir's d orbitals hold 7.93 electrons, and dxy + dx²−y² − (dxz + dyz)/2 − dz² is −0.03, with z along the axis of Vzz. These counts move charge from anions to cations, so they compare only between sites with like neighbours, and to about 0.03 electron. A positive imbalance makes Vzz more positive, but uneven p orbitals, which aren't counted, often outweigh it.", "The isomer shift is against Ir metal, from the density at the nucleus by a straight line that is fitted to the measured shifts of 7 sites. So few sites make the known error itself unsure, and five of them are complex ions, which we calculated in salts of our own choice.", "The remaining notes are on the crystal's structure and ground state.", "At its size, the gap in r²SCAN is typically 20 to 40% too narrow, by our tests, and can be under half the real one."]}, "run_times": {"this_property": ["r²SCAN single point with electric field gradients (14 atoms, 5×5×5 k-mesh): 21 s on 4 vCPUs (Intel Xeon).", "r²SCAN single point (14 atoms, 5×5×5 k-mesh): 13 s on 4 vCPUs (AMD EPYC).", "Together these used 2.3 vCPU-minutes."]}}